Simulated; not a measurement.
{"material": "amorphous SiO₂/largely crystalline HfO₂ with an oxide layer of 50% Ba and 50% Li", "family": "dipole layers between amorphous silica and largely crystalline hafnia", "design": {"dopant": "Li", "codopant": "Ba", "share": 50}, "added_cations_1e14_per_cm2": {"Ba": 3.63, "Li": 3.63}, "method": "Learned potentials made this structure. NEP89 quenched the two films, and PET-MAD relaxed them, and then, with every mass set to 25 u, melted the middle of the stack at 5000 K, held it at 3200 K for 4.5 ps, cooled it to 1400 K in 9 ps and then to 100 K, and relaxed it. r²SCAN at 500 eV (PAW, Γ point, dipole correction) then relaxed it for up to 12 steps, towards 0.12 eV/Å. Atoms tagged 0 stayed where the potentials put them, and those tagged 2 moved as one body. The undoped stacks' and crystalline oxides' values were calculated beforehand in the DFT code, with the same PAW files. A threshold shift is the vacuum step of a blank, which is the same stack with a layer of HfO₂, less this stack's.", "check_against_measurements": "This method missed its check: for six elements, differences between mean shifts were 0.32 V off, where 0.25 was allowed and predicting no change gives 0.44. That supports a large change's direction, and not its size. The other quantities are unchecked. No measured shift was compared for Ba. No measured shift was compared for Li.", "limits": "There is no silicon channel, gate metal or fixed charge, and the layer was put at the interface by hand. The potentials have no explicit long-range electrostatics. PET-MAD's energies favour large dipoles more than r²SCAN's do, so it probably exaggerates differences between layers. The slab's free faces can set its gap. The melt's height is fixed by an assumed volume for each oxide, which the added thickness mostly repeats.", "note": "This is one small glass. Its step scatters from glass to glass by 0.6 to 1.2 V, depending on the layer, so only the mean of many is a prediction. A state's shares are as the DFT code divides it among the atoms, and another division would give other shares.", "zero_of_the_shifts": "The blank only adds HfO₂ to HfO₂, which should shift nothing, yet its vacuum step lies 0.26 ± 0.05 V from that of the stack with no layer, for an unknown cause. So the zero of these shifts is unsure by about that much, and those from the blank were mostly more negative than the measured ones.", "threshold_shift_of_all_cells_V": {"mean": -1.158, "standard_error": 0.077, "cells": 126, "mean_from_the_stack_with_no_layer": -0.893}, "r2SCAN": {"vacuum_step_hafnia_less_silica_eV": 0.204, "slab_gap_eV": 3.684, "highest_filled_state_shares": {"Si": 0.0, "O": 0.9, "Hf": 0.04, "Li": 0.01, "Ba": 0.05}, "lowest_empty_state_shares": {"Si": 0.31, "O": 0.66, "Hf": 0.0, "Li": 0.02, "Ba": 0.01}, "threshold_shift_V": -1.831, "largest_force_left_eV_per_angstrom": 0.075, "dopants": {"Ba": {"effective_coordination_number": 4.49, "oxygen_bond_angstrom": 2.645, "share_of_its_oxygens_on_Si": 0.47, "share_of_its_oxygens_on_Hf": 0.71}, "Li": {"effective_coordination_number": 2.79, "oxygen_bond_angstrom": 1.927, "share_of_its_oxygens_on_Si": 0.55, "share_of_its_oxygens_on_Hf": 0.45}}, "Si_O_Si_bridges": 44, "oxygens_on_one_Si": 8, "O_O_bonds": 0}, "structure_from_the_learned_potentials": {"cell_angstrom": [10.5, 10.5, 29.0], "elements": "Si Si O O Si O O Si O Si Si Si O O O O Si Si O O O O Si O O O O O Si O Si O O O O O Si O Si O Si O O O O O O O O O Si O Si Si Si Si O Si O O O O O Si Si O O O O O O Si O O O O O O Hf O O O O O Hf O O Hf O Hf O O Hf O O O Hf Hf O Hf Hf O O Hf O O O O Hf Hf O Hf Hf Hf O O O O Hf O O O O O O O Hf O Hf Hf O O Hf O O O O Hf Hf Hf O Hf O O O Li Li Li O Li O O O Ba Ba Ba O Ba", "tags": "10011110111001011101001010100101101010011100011111101000111000010011101011221221211222222111112112122221121222212121111222111111212221212121112211111111111111", "positions_angstrom": [[7.133, 1.426, 15.089], [10.06, 7.42, 6.484], [2.42, 7.739, 7.622], [3.661, 7.895, 9.873], [9.758, 8.674, 10.186], [0.442, 3.423, 9.54], [5.289, 5.733, 9.557], [6.4, 3.985, 7.03], [5.256, 7.232, 11.791], [1.564, 1.775, 12.158], [6.39, 10.353, 12.468], [7.18, 6.887, 6.178], [9.618, 8.591, 7.536], [6.675, 0.716, 11.13], [2.889, 2.609, 8.546], [0.634, 9.31, 9.676], [9.845, 3.003, 10.647], [6.636, 4.738, 9.633], [6.654, 5.325, 6.088], [9.515, 4.472, 11.331], [2.307, 5.9, 5.827], [6.117, 7.909, 5.447], [3.655, 4.105, 11.716], [0.992, 3.598, 7.021], [4.063, 3.705, 10.205], [8.722, 7.001, 5.618], [8.744, 6.74, 12.549], [6.251, 1.048, 8.594], [8.091, 9.01, 7.901], [6.468, 3.257, 10.326], [3.432, 8.661, 8.473], [1.994, 0.754, 10.85], [9.751, 9.064, 11.769], [0.709, 1.144, 8.468], [7.526, 5.756, 10.472], [4.889, 4.062, 7.6], [8.969, 5.976, 11.103], [2.571, 5.163, 8.301], [4.986, 8.916, 6.072], [3.231, 5.69, 11.385], [1.54, 0.118, 9.406], [9.487, 8.403, 14.348], [0.806, 8.001, 5.58], [0.138, 6.085, 7.245], [6.625, 2.439, 6.449], [4.906, 7.69, 14.325], [8.635, 2.1, 9.97], [7.362, 2.987, 14.852], [10.488, 2.114, 11.829], [9.805, 7.028, 10.186], [4.344, 6.619, 10.605], [2.778, 10.134, 8.465], [8.831, 8.369, 12.895], [1.266, 2.675, 8.355], [3.678, 4.028, 8.667], [6.469, 0.862, 6.97], [2.338, 3.217, 12.1], [4.426, 8.165, 12.879], [6.444, 0.951, 13.658], [7.447, 4.266, 8.23], [7.717, 10.283, 6.913], [4.834, 8.659, 7.678], [3.55, 8.438, 5.386], [7.017, 1.754, 9.929], [1.484, 5.181, 7.075], [7.299, 7.582, 7.663], [1.818, 0.921, 13.464], [8.359, 9.262, 9.507], [7.41, 9.14, 12.815], [5.354, 0.035, 6.045], [2.842, 8.23, 12.789], [2.321, 7.546, 6.008], [7.86, 9.827, 17.956], [10.259, 4.49, 19.518], [3.615, 4.482, 23.563], [6.06, 7.976, 23.611], [7.668, 0.948, 19.956], [6.38, 6.224, 21.799], [7.497, 0.977, 22.079], [10.236, 9.303, 17.308], [3.659, 6.221, 21.603], [5.286, 9.432, 18.352], [2.448, 9.78, 17.868], [8.914, 9.724, 21.602], [7.498, 4.476, 22.085], [8.868, 7.977, 23.56], [3.614, 0.977, 23.554], [2.249, 7.974, 22.081], [6.055, 0.972, 23.604], [1.338, 7.926, 17.808], [2.41, 0.983, 20.02], [1.51, 4.616, 15.714], [9.305, 9.778, 19.463], [5.432, 4.647, 16.564], [8.862, 0.979, 23.555], [4.737, 1.287, 19.074], [8.732, 9.235, 16.044], [10.162, 6.224, 23.188], [7.797, 6.132, 17.964], [2.249, 4.476, 22.085], [4.914, 9.722, 23.182], [6.379, 2.727, 21.797], [1.134, 9.725, 21.801], [6.354, 4.668, 18.273], [10.422, 6.369, 17.647], [6.059, 4.472, 23.614], [1.884, 8.034, 15.954], [8.908, 2.73, 21.603], [4.911, 6.223, 23.19], [2.245, 0.976, 22.083], [3.658, 2.732, 21.604], [9.256, 6.237, 19.429], [7.5, 7.974, 22.084], [3.332, 2.747, 19.468], [1.13, 6.224, 21.794], [10.135, 1.046, 19.184], [2.774, 7.98, 19.818], [4.781, 4.21, 19.396], [9.089, 2.82, 19.338], [8.866, 4.482, 23.56], [3.662, 9.722, 21.598], [1.128, 2.725, 21.793], [2.44, 3.042, 17.729], [4.816, 4.037, 12.799], [2.36, 4.484, 20.034], [9.957, 3.146, 17.388], [0.956, 4.575, 17.555], [7.784, 8.006, 19.896], [10.161, 9.724, 23.19], [3.613, 6.041, 19.518], [0.81, 7.972, 23.61], [0.805, 0.976, 23.612], [4.911, 2.725, 23.19], [2.496, 6.101, 17.902], [0.809, 4.472, 23.611], [7.738, 4.488, 19.969], [3.618, 7.975, 23.553], [3.588, 9.914, 19.439], [10.16, 2.725, 23.188], [6.712, 7.945, 18.179], [7.368, 2.773, 18.01], [6.487, 0.892, 18.283], [6.385, 9.723, 21.791], [8.908, 6.227, 21.602], [7.139, 8.078, 16.197], [3.502, 4.395, 16.455], [8.434, 3.249, 16.388], [6.099, 2.819, 13.168], [10.388, 8.054, 19.59], [2.276, 9.895, 12.426], [5.34, 6.608, 18.695], [6.102, 0.94, 16.252], [4.909, 9.728, 12.519], [0.898, 1.185, 16.554], [4.013, 9.52, 15.744], [6.378, 5.672, 14.5], [8.53, 0.606, 15.376], [1.323, 6.531, 14.102]]}, "structure_after_r2SCAN": {"cell_angstrom": [10.5, 10.5, 29.0], "elements": "Si Si O O Si O O Si O Si Si Si O O O O Si Si O O O O Si O O O O O Si O Si O O O O O Si O Si O Si O O O O O O O O O Si O Si Si Si Si O Si O O O O O Si Si O O O O O O Si O O O O O O Hf O O O O O Hf O O Hf O Hf O O Hf O O O Hf Hf O Hf Hf O O Hf O O O O Hf Hf O Hf Hf Hf O O O O Hf O O O O O O O Hf O Hf Hf O O Hf O O O O Hf Hf Hf O Hf O O O Li Li Li O Li O O O Ba Ba Ba O Ba", "tags": "10011110111001011101001010100101101010011100011111101000111000010011101011221221211222222111112112122221121222212121111222111111212221212121112211111111111111", "positions_angstrom": [[7.05, 1.738, 14.987], [10.06, 7.42, 6.484], [2.42, 7.739, 7.622], [3.686, 7.926, 9.863], [9.74, 8.717, 10.214], [0.447, 3.436, 9.536], [5.303, 5.772, 9.584], [6.4, 3.985, 7.03], [5.186, 7.316, 11.849], [1.572, 1.834, 12.151], [6.317, 10.468, 12.47], [7.18, 6.887, 6.178], [9.618, 8.591, 7.536], [6.667, 0.736, 11.093], [2.889, 2.609, 8.546], [0.622, 9.335, 9.696], [9.848, 3.057, 10.66], [6.639, 4.766, 9.641], [6.654, 5.325, 6.088], [9.524, 4.531, 11.338], [2.307, 5.9, 5.827], [6.117, 7.909, 5.447], [3.631, 4.18, 11.693], [0.992, 3.598, 7.021], [4.069, 3.729, 10.196], [8.722, 7.001, 5.618], [8.688, 6.844, 12.556], [6.251, 1.048, 8.594], [8.091, 9.01, 7.901], [6.467, 3.284, 10.33], [3.432, 8.661, 8.473], [1.97, 0.802, 10.838], [9.695, 9.146, 11.784], [0.709, 1.144, 8.468], [7.539, 5.782, 10.47], [4.889, 4.062, 7.6], [8.959, 6.035, 11.138], [2.571, 5.163, 8.301], [4.986, 8.916, 6.072], [3.189, 5.735, 11.312], [1.543, 0.128, 9.411], [9.36, 8.58, 14.376], [0.806, 8.001, 5.58], [0.138, 6.085, 7.245], [6.625, 2.439, 6.449], [4.616, 7.916, 14.341], [8.638, 2.148, 9.977], [7.292, 3.287, 14.68], [10.489, 2.171, 11.842], [9.8, 7.076, 10.214], [4.343, 6.664, 10.629], [2.778, 10.134, 8.465], [8.745, 8.481, 12.914], [1.266, 2.675, 8.355], [3.678, 4.028, 8.667], [6.469, 0.862, 6.97], [2.343, 3.264, 12.073], [4.278, 8.319, 12.838], [6.378, 1.143, 13.584], [7.447, 4.266, 8.23], [7.717, 10.283, 6.913], [4.834, 8.659, 7.678], [3.55, 8.438, 5.386], [7.023, 1.783, 9.924], [1.484, 5.181, 7.075], [7.299, 7.582, 7.663], [1.836, 0.976, 13.447], [8.352, 9.282, 9.497], [7.319, 9.234, 12.812], [5.354, 0.035, 6.045], [2.717, 8.329, 12.567], [2.321, 7.546, 6.008], [7.727, 10.304, 17.875], [10.079, 5.006, 19.501], [3.441, 5.02, 23.513], [5.886, 8.514, 23.56], [7.488, 1.452, 19.894], [6.206, 6.762, 21.748], [7.323, 1.514, 22.028], [10.094, 9.776, 17.282], [3.485, 6.759, 21.552], [5.144, 9.957, 18.326], [2.317, 10.301, 17.801], [8.74, 10.262, 21.551], [7.324, 5.013, 22.034], [8.694, 8.514, 23.509], [3.44, 1.515, 23.503], [2.075, 8.511, 22.03], [5.882, 1.51, 23.553], [1.203, 8.439, 17.787], [2.264, 1.517, 19.967], [1.357, 5.008, 15.745], [9.128, 10.274, 19.43], [5.278, 5.006, 16.525], [8.688, 1.516, 23.505], [4.58, 1.816, 18.964], [8.614, 9.602, 16.005], [9.988, 6.762, 23.137], [7.638, 6.648, 17.905], [2.075, 5.013, 22.034], [4.74, 10.26, 23.132], [6.205, 3.264, 21.746], [0.96, 10.263, 21.75], [6.196, 5.176, 18.236], [10.278, 6.871, 17.623], [5.885, 5.009, 23.564], [1.727, 8.546, 15.915], [8.734, 3.267, 21.552], [4.737, 6.76, 23.14], [2.072, 1.514, 22.032], [3.484, 3.27, 21.554], [9.087, 6.758, 19.386], [7.326, 8.512, 22.034], [3.215, 3.27, 19.443], [0.956, 6.761, 21.743], [9.959, 1.551, 19.153], [2.614, 8.516, 19.754], [4.637, 4.756, 19.388], [8.909, 3.332, 19.298], [8.692, 5.02, 23.51], [3.488, 10.26, 21.548], [0.955, 3.262, 21.743], [2.305, 3.52, 17.714], [4.802, 4.186, 12.756], [2.185, 5.014, 19.956], [9.791, 3.661, 17.381], [0.828, 5.071, 17.61], [7.606, 8.532, 19.842], [9.987, 10.261, 23.139], [3.458, 6.57, 19.47], [0.636, 8.51, 23.56], [0.631, 1.514, 23.561], [4.737, 3.262, 23.139], [2.339, 6.628, 17.86], [0.635, 5.01, 23.56], [7.559, 5.008, 19.913], [3.444, 8.513, 23.502], [3.434, 10.456, 19.384], [9.986, 3.263, 23.137], [6.534, 8.452, 18.116], [7.208, 3.267, 17.956], [6.342, 1.374, 18.215], [6.211, 10.261, 21.74], [8.734, 6.764, 21.551], [6.938, 8.574, 16.128], [3.347, 4.674, 16.402], [8.262, 3.682, 16.341], [6.186, 3.063, 13.008], [10.226, 8.564, 19.57], [2.002, 9.932, 12.388], [5.16, 7.111, 18.579], [6.01, 1.358, 16.166], [4.832, 9.861, 12.494], [0.727, 1.669, 16.635], [3.836, 9.989, 15.62], [6.195, 5.957, 14.467], [8.451, 0.927, 15.258], [1.227, 6.894, 14.196]]}, "run_times": ["melt and quench of 2 cells with the learned potential PET-MAD, 64 runs (158 atoms): 1,966 to 4,964 s each on 4 vCPUs (AMD EPYC, Intel Xeon).", "r²SCAN relaxation, 126 runs (158 atoms): 101 to 1,729 s each on 16 vCPUs (AMD EPYC, Intel Xeon).", "HSE06 single point, 4 runs (158 atoms): 410 to 620 s each on 16 vCPUs (AMD EPYC)."]}